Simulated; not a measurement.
{"step": "CH3C(CH2)CH2* → tmm* + H*", "abbreviations": {"tmm": "trimethylenemethane, C4H6"}, "face": "CsCl-type RuSi(110)", "about": "Part of a network of reactions for the thermal atomic layer deposition of RuSi on itself. The slab was cut from the crystal at rev-vdW-DF2's lattice (a = 2.931 Å), and is 6.3 Å thick, with its lowest 50% of atoms held and Ru and Si outermost. In rev-vdW-DF2 it had the lowest surface energy of 8 endings of 5 low-index faces that aren't polar, each in its smallest cell, at chemical potentials midway between those of the film's equilibria with its two neighbouring solids. In rev-vdW-DF2's tests of this slab with Cl, CO and an adatom, a finer k-mesh than the energies' moved an energy of adsorption by up to 0.03 eV (1.5%), a wider cell (where the site was the same) by 0.02 eV (1.1%), and more held layers by 0.04 eV (2.2%), where the percentages are of those energies' mean size. The film is taken to be this form of the crystal, though it may grow in another, or be amorphous.", "method": "Plane-wave PAW DFT in our DFT code. rev-vdW-DF2 made the structures and vibrations, from starts that learned potentials proposed, and r²SCAN+rVV10, optB88-vdW and RPBE are single points on those structures. optB88-vdW is close kin to rev-vdW-DF2, so their agreement shows little, and RPBE has no dispersion, so it binds large fragments too weakly. A star marks what is adsorbed. Each fragment is alone in its cell on a clean face, where a film that grows is crowded and rough. Energies are electronic, with no zero-point energy unless they say so. The slab is Ru32Si32, with its lowest 32 atoms held, in a cell of 0.97 nm² by 22.5 Å, with a dipole correction. Its k-mesh is 2×2 shifted for structures and 3×3 for energies, which are extrapolated from a Gaussian smearing of 0.2 eV. Each energy had a search for lower electronic states. rev-vdW-DF2's also tested for a magnet, and the other methods have spin only where it found one. Wavenumbers are with the slab held still, so by the reduced mass the stretch of a bond to one of its atoms is too low, by up to about half where that atom is much the lighter. Reactants and products are each at their lowest found, and apart, from runs that aren't among those timed here. Atoms count as bonded within 1.22 times the sum of their covalent radii plus 0.1 Å, and hollows of different stacking aren't told apart.", "search": "The learned potential PET-MAD began 18 scans and 40 guesses with the bonds half made, and refined the lowest, which it also tried at 24 other places. Another learned potential climbed from 32 copies of the lowest tops. DFT tried 3 of the lowest paths, and a lower one may exist. Moves between sites and conformers are taken to be faster than the step. One calculator jumped between all these structures, which is the likely cause of any warning on its trajectory's energy.", "known_errors": ["Against 15 barriers of small molecules on Ru, Rh, Ir and NiAl, derived from measurements (three are those of functionals that match molecular beams, one of them RPBE), the mean absolute error was 0.41 eV (46% of the mean size) in rev-vdW-DF2, 0.50 (55%) in r²SCAN+rVV10, 0.35 (39%) in optB88-vdW and 0.16 (18%) in RPBE. On average rev-vdW-DF2 put the 7 from the gas 0.56 eV (77%) too low, the 5 splittings on the surface 0.29 eV (31%) too low and the 3 recombinations 0.28 eV (22%) too high. In rev-vdW-DF2, 29 differences between them of over 0.2 eV (0.87 on average) were 58% off, and 86% had the right sign. So rev-vdW-DF2 missed our pass mark (0.2 eV and 25%, with differences under 50% off and 85% right in sign). RPBE met it. Trends between faces are barely tested. No measured case had a halogen, a precursor or a large ligand, or was on Mo or a silicide.", "A random 162 steps were searched again on PET-MAD alone, about three times as hard and from another seed. In rev-vdW-DF2 its top was over 0.1 eV lower (about 14% of a typical barrier) in 24, and that much higher in 11. Only 10 of the lower ones were converged saddles that lead to the products, and those were at most 0.5 eV lower.", "As a test of the program alone, VASP made r²SCAN+rVV10 single points on the same structures for 1099 steps of smaller fragments without spin. Its barriers differed from our DFT code's by a mean 0.004 eV (0.6% of their mean size), and by at most 0.03."], "outcome": "The top is a saddle that was converged on DFT's forces, with a negative curvature along its mode. DFT relaxations from its two sides gave the structures before and after it. Those could stop at 0.05 eV/Å, so either may be a shelf and no true minimum.", "top_above_the_reactants_eV": {"rev-vdW-DF2": 1.1, "r²SCAN+rVV10": 1.15, "optB88-vdW": 1.09, "RPBE": 1.21, "range": "0.12 eV, 11% of their mean size (0.06 eV without RPBE)"}, "reaction_energy_eV": {"rev-vdW-DF2": 0.44, "r²SCAN+rVV10": 0.48, "optB88-vdW": 0.41, "RPBE": 0.56, "range": "0.15 eV, 32% of their mean size (0.07 eV without RPBE)", "signs": "agree"}, "rates": {"about": "By transition-state theory, at kT/h over the highest in free energy of the top and the two sides, with no tunnelling, diffusion or count of equivalent paths. Where two fragments meet, a constant is per site, and is to be multiplied by both coverages. The adsorbate's atoms vibrate harmonically on a rigid slab, with imaginary modes and those under 50 cm⁻¹ raised to that, which understates the entropy of what is loosely bound.", "°C": [200, 300, 400], "forward": {"rev-vdW-DF2_zero_point_change_to_the_top_eV": -0.13, "rev-vdW-DF2_prefactor_over_the_top_at_300_°C_per_s": "1.9e+12", "log10_rate_constant_per_s": {"rev-vdW-DF2": [1.9, 3.8, 5.1], "r²SCAN+rVV10": [1.4, 3.3, 4.7], "optB88-vdW": [2.0, 3.8, 5.1], "RPBE": [0.7, 2.8, 4.2], "range": [1.3, 1.0, 0.9], "range_without_RPBE": [0.6, 0.5, 0.4]}}, "backward": {"rev-vdW-DF2_zero_point_change_to_the_top_eV": 0.0, "rev-vdW-DF2_prefactor_over_the_top_at_300_°C_per_s": "5.7e+12", "log10_rate_constant_per_s": {"rev-vdW-DF2": [5.7, 6.9, 7.8], "r²SCAN+rVV10": [5.6, 6.8, 7.7], "optB88-vdW": [5.4, 6.7, 7.6], "RPBE": [5.8, 7.1, 7.9], "range": [0.4, 0.4, 0.3], "range_without_RPBE": [0.3, 0.2, 0.2]}}}, "in_rev-vdW-DF2": {"apart": {"CH3C(CH2)CH2*": "C to 1 Ru (×2)", "tmm*": "C to 1 Ru (×2); C to 1 Si", "H*": "H to 1 Ru"}, "along_the_path": {"before": {"eV_against_the_top_on_the_structures_mesh": -0.7, "parting_C8–H10_Å": 1.1, "bonded": "C to 1 Si; C to 1 Ru"}, "top": {"eV_against_the_top_on_the_structures_mesh": 0.0, "parting_C8–H10_Å": 1.57, "bonded": "C to 1 Si; C to 1 Ru (×2); H to 1 Ru"}, "after": {"eV_against_the_top_on_the_structures_mesh": -0.3, "parting_C8–H10_Å": 2.36, "bonded": "C to 1 Si; C to 1 Ru (×2); H to 2 Ru and 1 Si"}}, "at_the_top": {"bonds_to_the_slab_Å": {"C1–Si(s)": [1.94], "C5–Ru(s)": [2.3], "C8–Ru(s)": [2.32], "H10–Ru(s)": [1.66]}, "own_bonds_Å": {"C1–C4": 1.48, "C4–C5": 1.41, "C4–C8": 1.48}, "bader_charge_e": -0.77, "bader_charges_e": {"C1": -0.58, "C4": -0.03, "C5": -0.14, "C8": -0.14}, "work_function_eV": {"clean": 5.14, "with_it": 4.33}, "d_band_centre_of_the_bonded_atoms_when_clean_eV": -1.33, "largest_move_of_a_slab_atom_Å": 0.61, "wavenumbers_cm-1": "767i 89 130 142 279 353 372 404 429 467 636 704 749 821 842 868 977 1004 1019 1093 1127 1271 1337 1397 1434 1461 1805 2958 2980 3021 3040 3051 3103", "structure_Å": "C1 0.00 0.00 2.45; H2 -0.20 -0.91 3.04; H3 0.91 0.50 2.79; C4 -1.18 0.89 2.33; C5 -1.04 2.30 2.27; H6 -0.09 2.72 2.62; H7 -1.92 2.90 2.50; C8 -2.50 0.24 2.29; H9 -2.51 -0.70 2.86; H10 -3.55 -0.24 1.22; H11 -3.29 0.92 2.62; Si(s) 0.09 -0.41 0.56; Ru(s) -0.89 2.26 -0.03; Ru(s) -2.40 -0.25 0.03"}}, "run_times": ["a search for a fragment's poses with the learned potential PET-MAD (75 atoms): 258 s on 16 vCPUs (AMD EPYC).", "a search for a step's saddles with the learned potential PET-MAD (75 atoms): 577 s on 16 vCPUs (Intel Xeon).", "rev-vdW-DF2 search for a saddle and its ends in our DFT code, with the learned potential PET-MAD choosing the steps, 2 runs (75 atoms): 356 to 1,817 s each on 16 vCPUs (AMD EPYC, Intel Xeon).", "rev-vdW-DF2 relaxation of a slab in our DFT code (64 atoms): 22 s on 16 vCPUs (AMD EPYC).", "rev-vdW-DF2 single point on a slab in our DFT code, with a search for lower electronic states, 3 runs (64 to 75 atoms): 13 to 399 s each on 16 vCPUs (AMD EPYC, Intel Xeon).", "r²SCAN+rVV10 single point on a slab in our DFT code, with a search for lower electronic states, 2 runs (64 to 75 atoms): 57 to 243 s each on 16 vCPUs (AMD EPYC, Intel Xeon).", "optB88-vdW single point on a slab in our DFT code, with a search for lower electronic states, 2 runs (64 to 75 atoms): 25 to 29 s each on 16 vCPUs (AMD EPYC).", "RPBE single point on a slab in our DFT code, with a search for lower electronic states, 2 runs (64 to 75 atoms): 15 to 38 s each on 16 vCPUs (AMD EPYC, Intel Xeon).", "searches for saddles and their ends with a learned potential, and not DFT (75 atoms): 22 s on one shared H100.", "rev-vdW-DF2 force constants of an adsorbate by finite differences in our DFT code, 2 runs (75 atoms): 401 to 930 s each on 16 vCPUs (AMD EPYC, Intel Xeon)."]}